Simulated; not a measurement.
{"series": "on amorphous SiO₂ with 4.1 OH per nm²: first a precursor of Si binds at O–H and loses NMe₂ as HNMe₂; and in this step H₂O replaces the grafted group's NMe₂ with OH, releasing HNMe₂", "what_changes": "the rest of the precursor", "about": "These values are gathered from the members' own records, and the series may have further members that aren't given here. A pair of members is compared in the methods that have both. The methods disagree on it if two put it in opposite orders, each by more than any stated margin, and it's otherwise too close to tell if one is within that margin. Signs are counted likewise. A percentage is null where the mean size is within the margin. Agreement between methods doesn't show that they're right.", "quantities": [{"quantity": "the adsorption energy, in eV", "methods_and_checks": ["Plane-wave PAW DFT on slabs in the DFT code, with no zero-point terms. A learned potential proposed the structures, r²SCAN+rVV10 converged them, and any other method is a single point on those. This sort of step missed our check against measurements. Against 4 measured apparent activation energies, of silanes with silica's OH and of water with Al–CH₃, with zero-point terms added, r²SCAN+rVV10 was off by 0.27 eV on average (31% of their mean size), and too low in 2. On the same structures the error was 0.26 eV (30%) in HSE06-D3(BJ), 0.28 eV (33%) in rev-vdW-DF2, 0.48 eV (56%) in RPBE. Of 5 differences over 0.3 eV between those cases, r²SCAN+rVV10 had the right sign in 3, and was off by 0.45 eV (55%) on average. One reference was measured in supercritical CO₂, and one is our slope through two measured rates. No barrier of a metal precursor, or on a nitride, was checked. As a rough test of energies, one molecule's ligand exchanges in r²SCAN+rVV10 released this share of a whole cycle's measured heat, which includes the film's condensation: 72% for Al₂O₃. RPBE has no dispersion term, so can put a state that dispersion binds, as it does a large adsorbed molecule, far too high. The methods' agreement is therefore also counted without it. A value “on a cluster” is a hybrid's on the slab, corrected to the named method on a cluster that is cut from it, and so isn't independent of that hybrid's."], "members": [{"member": "SiH(NMe₂)₃", "note": "Its own record lists a doubt. It lies at whichever site of one amorphous patch its own search chose, so a difference from another member can be that of their sites.", "r²SCAN+rVV10": -0.55, "CCSD(T) on a cluster": -0.47, "HSE06-D3(BJ)": -0.51, "rev-vdW-DF2": -0.49, "RPBE": -0.1, "ωB97M-V": -0.47}, {"member": "SiMe₂(NMe₂)₂", "note": "Its own record lists a doubt. Its path starts with one bond already parted, for which no saddle was located. It lies at whichever site of one amorphous patch its own search chose, so a difference from another member can be that of their sites.", "r²SCAN+rVV10": -0.58, "CCSD(T) on a cluster": -0.51, "HSE06-D3(BJ)": -0.57, "rev-vdW-DF2": -0.54, "RPBE": -0.34, "ωB97M-V": -0.53}], "agreement": {"margin": 0.03, "all methods but CCSD(T) on a cluster and RPBE": {"on_each_member's_sign": {"agree": 2, "disagree": 0}, "on_each_pair's_order": {"agree": 0, "disagree": 0, "too_close_to_tell": 1}}, "all methods": {"on_each_member's_sign": {"agree": 2, "disagree": 0}, "on_each_pair's_order": {"agree": 0, "disagree": 0, "too_close_to_tell": 1}}, "HSE06-D3(BJ) against r²SCAN+rVV10": {"on_each_member's_sign": {"agree": 2, "disagree": 0}, "on_each_pair's_order": {"agree": 0, "disagree": 0, "too_close_to_tell": 1}, "mean_difference": 0.025, "mean_absolute_difference_as_percent_of_the_mean_size": 4.4, "mean_absolute_difference_in_changes_between_members_as_percent_of_their_mean_size": null}, "rev-vdW-DF2 against r²SCAN+rVV10": {"on_each_member's_sign": {"agree": 2, "disagree": 0}, "on_each_pair's_order": {"agree": 0, "disagree": 0, "too_close_to_tell": 1}, "mean_difference": 0.05, "mean_absolute_difference_as_percent_of_the_mean_size": 8.8, "mean_absolute_difference_in_changes_between_members_as_percent_of_their_mean_size": null}, "ωB97M-V against r²SCAN+rVV10": {"on_each_member's_sign": {"agree": 2, "disagree": 0}, "on_each_pair's_order": {"agree": 0, "disagree": 0, "too_close_to_tell": 1}, "mean_difference": 0.065, "mean_absolute_difference_as_percent_of_the_mean_size": 11.5, "mean_absolute_difference_in_changes_between_members_as_percent_of_their_mean_size": null}, "CCSD(T) on a cluster against r²SCAN+rVV10": {"on_each_member's_sign": {"agree": 2, "disagree": 0}, "on_each_pair's_order": {"agree": 0, "disagree": 0, "too_close_to_tell": 1}, "mean_difference": 0.075, "mean_absolute_difference_as_percent_of_the_mean_size": 13.3, "mean_absolute_difference_in_changes_between_members_as_percent_of_their_mean_size": null}, "RPBE against r²SCAN+rVV10": {"on_each_member's_sign": {"agree": 2, "disagree": 0}, "on_each_pair's_order": {"agree": 0, "disagree": 0, "too_close_to_tell": 1}, "mean_difference": 0.345, "mean_absolute_difference_as_percent_of_the_mean_size": 61.1, "mean_absolute_difference_in_changes_between_members_as_percent_of_their_mean_size": null}}}, {"quantity": "the reaction energy, in eV", "methods_and_checks": ["Plane-wave PAW DFT on slabs in the DFT code, with no zero-point terms. A learned potential proposed the structures, r²SCAN+rVV10 converged them, and any other method is a single point on those. This sort of step missed our check against measurements. Against 4 measured apparent activation energies, of silanes with silica's OH and of water with Al–CH₃, with zero-point terms added, r²SCAN+rVV10 was off by 0.27 eV on average (31% of their mean size), and too low in 2. On the same structures the error was 0.26 eV (30%) in HSE06-D3(BJ), 0.28 eV (33%) in rev-vdW-DF2, 0.48 eV (56%) in RPBE. Of 5 differences over 0.3 eV between those cases, r²SCAN+rVV10 had the right sign in 3, and was off by 0.45 eV (55%) on average. One reference was measured in supercritical CO₂, and one is our slope through two measured rates. No barrier of a metal precursor, or on a nitride, was checked. As a rough test of energies, one molecule's ligand exchanges in r²SCAN+rVV10 released this share of a whole cycle's measured heat, which includes the film's condensation: 72% for Al₂O₃. RPBE has no dispersion term, so can put a state that dispersion binds, as it does a large adsorbed molecule, far too high. The methods' agreement is therefore also counted without it. A value “on a cluster” is a hybrid's on the slab, corrected to the named method on a cluster that is cut from it, and so isn't independent of that hybrid's."], "members": [{"member": "SiH(NMe₂)₃", "note": "Its own record lists a doubt. It lies at whichever site of one amorphous patch its own search chose, so a difference from another member can be that of their sites.", "r²SCAN+rVV10": -0.3, "CCSD(T) on a cluster": -0.25, "HSE06-D3(BJ)": -0.21, "rev-vdW-DF2": -0.23, "RPBE": -0.71, "ωB97M-V": -0.26}, {"member": "SiMe₂(NMe₂)₂", "note": "Its own record lists a doubt. It lies at whichever site of one amorphous patch its own search chose, so a difference from another member can be that of their sites.", "r²SCAN+rVV10": -0.43, "CCSD(T) on a cluster": -0.41, "HSE06-D3(BJ)": -0.42, "rev-vdW-DF2": -0.38, "RPBE": -0.7, "ωB97M-V": -0.43}], "agreement": {"margin": 0.03, "all methods but CCSD(T) on a cluster and RPBE": {"on_each_member's_sign": {"agree": 2, "disagree": 0}, "on_each_pair's_order": {"agree": 1, "disagree": 0}}, "all methods": {"on_each_member's_sign": {"agree": 2, "disagree": 0}, "on_each_pair's_order": {"agree": 0, "disagree": 0, "too_close_to_tell": 1}}, "HSE06-D3(BJ) against r²SCAN+rVV10": {"on_each_member's_sign": {"agree": 2, "disagree": 0}, "on_each_pair's_order": {"agree": 1, "disagree": 0}, "mean_difference": 0.05, "mean_absolute_difference_as_percent_of_the_mean_size": 13.7, "mean_absolute_difference_in_changes_between_members_as_percent_of_their_mean_size": 61.5}, "rev-vdW-DF2 against r²SCAN+rVV10": {"on_each_member's_sign": {"agree": 2, "disagree": 0}, "on_each_pair's_order": {"agree": 1, "disagree": 0}, "mean_difference": 0.06, "mean_absolute_difference_as_percent_of_the_mean_size": 16.4, "mean_absolute_difference_in_changes_between_members_as_percent_of_their_mean_size": 15.4}, "ωB97M-V against r²SCAN+rVV10": {"on_each_member's_sign": {"agree": 2, "disagree": 0}, "on_each_pair's_order": {"agree": 1, "disagree": 0}, "mean_difference": 0.02, "mean_absolute_difference_as_percent_of_the_mean_size": 5.5, "mean_absolute_difference_in_changes_between_members_as_percent_of_their_mean_size": 30.8}, "CCSD(T) on a cluster against r²SCAN+rVV10": {"on_each_member's_sign": {"agree": 2, "disagree": 0}, "on_each_pair's_order": {"agree": 1, "disagree": 0}, "mean_difference": 0.035, "mean_absolute_difference_as_percent_of_the_mean_size": 9.6, "mean_absolute_difference_in_changes_between_members_as_percent_of_their_mean_size": 23.1}, "RPBE against r²SCAN+rVV10": {"on_each_member's_sign": {"agree": 2, "disagree": 0}, "on_each_pair's_order": {"agree": 0, "disagree": 0, "too_close_to_tell": 1}, "mean_difference": -0.34, "mean_absolute_difference_as_percent_of_the_mean_size": 93.2, "mean_absolute_difference_in_changes_between_members_as_percent_of_their_mean_size": 107.7}}}]}